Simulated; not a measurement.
{"property": "binding energies and charge levels of a defect pair", "host": "germanium", "formula": "Ge", "space_group": "Fd-3m", "defect": "Al on a site of Ge next to N on a site of Ge", "symbol": "Al_Ge–N_Ge", "method": "The defects' values and the gaps are calculated by DFT, and not measured. The main ones are the hybrid HSE06's, with r²SCAN's beside them where those were obtained. The program is the DFT code, a plane-wave PAW code, at 420 eV, with one mean-value k-point in each supercell. In every functional the cell is held at r²SCAN's lattice, and the host's sites and the distances between them are r²SCAN's. At each charge r²SCAN relaxed many starts in the small cell (sites, bonds made or broken, spins and random moves), and the best of those in the main cell. HSE06 then relaxed the best few at the charges that might be stable, with further starts where a carrier might settle on one atom. In the main cell the lowest states' energies add r²SCAN's change from that k-point to a 2×2×2 mesh. Charged cells have Kumagai and Oba's correction (Phys. Rev. B 89, 195205), by our own code, with the static permittivity. Band edges are the perfect crystal's in the same functional, a hybrid's from a coarse mesh plus r²SCAN's change to a fine one, and they aren't shifted to the measured gap. As a check of the size, r²SCAN's lowest structures were relaxed again in the large cell. There is no spin–orbit coupling, dispersion term or vibrational energy. Each run's spin is collinear and fixed. Open shells with no net spin were tried only on dangling bonds in a covalent crystal, or where some moments had turned over by themselves. Holes on separate anions were mostly tried only with parallel spins, so their net spin is undecided.", "known_error": "Against 60 measured levels of pairs, most of them in Si and none a deep one in an oxide, this method's HSE06 missed by 0.09 eV on average and by at most 0.42, so close levels or spins may be in the wrong order, and 14 of the 60 came out metastable or at or beyond a band's edge. Against 18 measured binding energies HSE06 missed by 0.21 eV on average and by at most 0.74, nearly always binding too strongly. Other functionals' values weren't checked against measurements. Levels in wide-gap oxides and nitrides are probably less sure, since they move with the share of exact exchange. The large cell moved about 95% of r²SCAN's levels and bindings by 0.09 eV or less, though it tends to move a layered host's further. Searching 61 defects again, with three times the random moves, found a lower state in HSE06 for 5 of them, by 0.2 to 0.5 eV, and at 7 of 183 stable charges.", "definitions": "The two parts are nearest neighbours of their kinds of site, and an interstitial lies beside its partner or on an atom beside it. A binding energy is the separate parts' energy less the pair's, so it's positive where they attract. At a fixed charge the parts share it in the cheapest way that their counted states allow, which may leave a hole (h⁺) or an electron (e⁻) to the crystal. At a given Fermi level each has its own stable charge, and electrons come and go at that level. A neutral defect is the lowest of its neutral state and its charged ones with their carriers given to the crystal, at the band's edge or self-trapped. Each charge has the lowest sites, shape and spin that were found for it, so a level may join states on unlike sites. Levels are thermodynamic. Stable charges, structures and unlabelled values are HSE06's. A level at or just beyond an edge is of a localised state, and may lie inside the real gap, above all where HSE06's is too narrow. Another functional's values are for the same charges, from its own valence band, and may lie outside its own gap. They're left out where no such state was obtained in it, or its lowest isn't counted. A state isn't counted if a carrier has over 30% of its weight spread on the far half of the atoms, so shallow, hydrogen-like levels are missing, and such a donor or acceptor shows as charged across the gap. Nor is one in which the host breaks down at an extreme charge, by joining its anions with more holes than the parts bring or by further atoms leaving their sites, though most that have a milder charge's shape do count, as do most pairs with v_O at +2. Such states weren't searched in full. A state's energy is its cell's less the perfect cell's, with its electrons exchanged at the valence band's top and no reservoir for its atoms. Its nearest atoms are in Å from its middle. An atom's moment is the spin in its share of the cell, which can be a neighbour's dangling bond's. A small v is a vacancy.", "notes_with_values_in_HSE06_unless_they_name_another_method": [], "band_gap_eV": {"HSE06": 0.75, "r2SCAN": 0.35}, "binding_energies": {"at_fixed_charge": [{"reaction": "Al_Ge(-1) + N_Ge(+1) → Al_Ge–N_Ge(0)", "binding_eV": {"HSE06": 1.28, "r2SCAN": 1.25, "r2SCAN_in_the_large_cell": 1.25}}, {"reaction": "Al_Ge(-1) + N_Ge(-1) → Al_Ge–N_Ge(-2)", "binding_eV": {"HSE06": 0.9, "r2SCAN": 0.91, "r2SCAN_in_the_large_cell": 0.92}}], "by_fermi_level_in_HSE06": [{"fermi_level": "the valence band's top", "reaction": "Al_Ge(-1) + N_Ge(+1) → Al_Ge–N_Ge(0)", "binding_eV": {"HSE06": 1.28}}, {"fermi_level": "mid-gap", "reaction": "Al_Ge(-1) + N_Ge(0) → Al_Ge–N_Ge(0) + e⁻", "binding_eV": {"HSE06": 1.22}}, {"fermi_level": "the conduction band's bottom", "reaction": "Al_Ge(-1) + N_Ge(-1) → Al_Ge–N_Ge(-2)", "binding_eV": {"HSE06": 0.9}}], "between_neutral_defects_in_HSE06": {"binding_eV": {"HSE06": 1.59}, "with_their_carriers_in_the_crystal": ["Al_Ge(-1)"]}, "further_apart_in_r2SCAN": {"charge": 0, "about": "Some pairings beyond nearest neighbours, on the nearest pair's kinds of site, each relaxed once at its spin, with no search. A negative energy means that it's bound more strongly.", "pairings": [{"sites_apart_Å": 4.01, "energy_above_the_nearest_pair_eV": {"r2SCAN": 1.0}}, {"sites_apart_Å": 4.71, "energy_above_the_nearest_pair_eV": {"r2SCAN": 1.13}}, {"sites_apart_Å": 5.68, "energy_above_the_nearest_pair_eV": {"r2SCAN": 1.11}}]}}, "stable_charges_in_HSE06": [0, -2], "charge_transition_levels": [{"transition": "(0/-2)", "above_valence_band_eV": {"HSE06": 0.53, "r2SCAN": 0.32, "r2SCAN_in_the_large_cell": 0.34}, "below_conduction_band_in_HSE06_eV": 0.21}], "levels_of_metastable_charges_between": [{"transition": "(0/-1)", "above_valence_band_eV": {"HSE06": 0.56, "r2SCAN": 0.3, "r2SCAN_in_the_large_cell": 0.33}, "below_conduction_band_in_HSE06_eV": 0.19}, {"transition": "(-1/-2)", "above_valence_band_eV": {"HSE06": 0.51, "r2SCAN": 0.34, "r2SCAN_in_the_large_cell": 0.35}, "below_conduction_band_in_HSE06_eV": 0.24}], "parts_alone": {"Al_Ge": {"stable_charges_in_HSE06": [-1], "charge_transition_levels": []}, "N_Ge": {"stable_charges_in_HSE06": [1, 0, -1], "charge_transition_levels": [{"transition": "(+1/0)", "above_valence_band_eV": {"HSE06": 0.31, "r2SCAN": 0.06, "r2SCAN_in_the_large_cell": 0.13}, "below_conduction_band_in_HSE06_eV": 0.44}, {"transition": "(0/-1)", "above_valence_band_eV": {"HSE06": 0.38, "r2SCAN": 0.24, "r2SCAN_in_the_large_cell": 0.22}, "below_conduction_band_in_HSE06_eV": 0.37}]}}, "states": [{"method": "HSE06, with r²SCAN's change to the finer mesh in its energy", "charge": 0, "stable_for_fermi_levels_eV": [0.0, 0.53], "net_spin_μB": 0, "structure": "One N lies on a 4-fold site of Ge, with 1 Al at 2.02 Å and 3 Ge at 2.10 to 2.11 Å. One Al lies 0.50 Å from a 4-fold site of Ge, with 1 N at 2.02 Å and 3 Ge at 2.53 Å. Those two atoms are 2.02 Å apart.", "energy_eV": {"HSE06": 7671.666}, "of_which_Kumagai_Oba_correction_eV": 0, "nearest_atoms": ["N -0.58 -0.58 -0.59", "Al 0.58 0.58 0.59", "Ge -1.78 0.67 -1.78", "Ge 0.67 -1.78 -1.78", "Ge -1.78 -1.78 0.67", "Ge 2.19 -0.54 2.18", "Ge -0.54 2.19 2.18", "Ge 2.18 2.19 -0.54"]}, {"method": "HSE06, with r²SCAN's change to the finer mesh in its energy", "charge": -1, "stable_for_fermi_levels_eV": null, "net_spin_μB": 1, "structure": "One N lies 0.49 Å from a 4-fold site of Ge, with 1 Al at 1.91 Å and 2 Ge at 1.94 Å. One Al lies 0.53 Å from a 4-fold site of Ge, with 1 N at 1.91 Å and 3 Ge at 2.49 to 2.55 Å. Those two atoms are 1.91 Å apart. Its largest moments, in μB, are 0.43 on Ge and 0.14 on N.", "energy_eV": {"HSE06": 7672.222}, "of_which_Kumagai_Oba_correction_eV": 0.126}, {"method": "HSE06, with r²SCAN's change to the finer mesh in its energy", "charge": -2, "stable_for_fermi_levels_eV": [0.53, 0.75], "net_spin_μB": 0, "structure": "One N lies 0.85 Å from a 4-fold site of Ge, with 1 Al at 1.88 Å and 2 Ge at 1.90 to 1.91 Å. One Al lies 0.58 Å from a 4-fold site of Ge, with 1 N at 1.88 Å and 3 Ge at 2.50 to 2.56 Å. Those two atoms are 1.88 Å apart.", "energy_eV": {"HSE06": 7672.734}, "of_which_Kumagai_Oba_correction_eV": 0.38, "nearest_atoms": ["N 0.36 0.79 0.37", "Al -0.36 -0.79 -0.37", "Ge -0.50 1.57 1.87", "Ge 1.87 1.56 -0.50", "Ge -1.99 0.17 -1.99", "Ge 0.79 -2.50 -1.87", "Ge -1.88 -2.50 0.78", "Ge 2.03 -1.16 2.01", "Ge -2.08 3.06 0.73", "Ge 0.74 3.05 -2.08"], "next_state_found": {"method": "HSE06, with r²SCAN's change to the finer mesh in its energy", "higher_by_eV": {"HSE06": 0.29}, "net_spin_μB": 0, "structure": "One N lies on a 4-fold site of Ge, with 1 Al at 1.99 Å and 3 Ge at 2.10 to 2.11 Å. One Al lies 0.54 Å from a 4-fold site of Ge, with 1 N at 1.99 Å and 3 Ge at 2.52 Å. Those two atoms are 1.99 Å apart."}}], "search": {"charges_tried": [-4, -3, -2, -1, 0, 1, 2], "r2SCAN_relaxations_in_the_small_cell": 422, "r2SCAN_relaxations_in_the_main_cell": 36, "HSE06_relaxations": 5}, "host_crystal": {"lattice": "relaxed in r²SCAN", "primitive_cell_Å": ["0.0000 2.8377 -2.8377", "-2.8373 -2.8377 0.0000", "0.0000 2.8377 2.8377"], "atoms_Å": ["Ge -2.1280 0.7094 -2.1283", "Ge -0.7093 2.1283 2.1283"], "static_permittivity_in_r2SCAN_xx_yy_zz": [17.6, 17.6, 17.6], "supercells": {"small": {"atoms": 64, "nearest_image_Å": 11.3}, "main": {"atoms": 216, "nearest_image_Å": 17.0, "matrix": [[3, 6, 3], [3, 0, 3], [3, 0, -3]], "k_point": [0.23, -0.23, -0.25]}, "large": {"atoms": 440, "nearest_image_Å": 23.7}}}, "run_times": ["search of many r²SCAN relaxations, four at a time, in the small cell, 11 runs (64 atoms): 490 to 2,431 s each on 16 vCPUs (AMD EPYC).", "r²SCAN relaxation, in the main cell: 79 s on 32 vCPUs (AMD EPYC).", "r²SCAN relaxation, in the main cell, 39 runs: 6 to 19 s each on one H100.", "HSE06 band edges, in the primitive cell (2 atoms): 10 s on 32 vCPUs (AMD EPYC).", "r²SCAN band edges, in the primitive cell, 2 runs (2 atoms): 6 to 20 s each on 32 vCPUs (AMD EPYC).", "HSE06 relaxation, in the main cell, 6 runs: 16 to 43 s each on one H100.", "r²SCAN single point, in the main cell on 2×2×2 k-points: 239 s on 32 vCPUs (AMD EPYC).", "r²SCAN single point, in the main cell on 2×2×2 k-points, 18 runs: 11 to 20 s each on one H100.", "r²SCAN single point, in the main cell, 5 runs: 5 to 8 s each on one H100.", "r²SCAN relaxation, in the large cell, 4 runs: 14 to 42 s each on one H100."]}